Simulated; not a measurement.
{"formula": "C12H10N2S2Sn", "space_group": "P-1", "property": "spin–orbit splittings at the band edges", "method": {"name": "r²SCAN with spin–orbit coupling", "program": "dft", "known_error": "In our tests on 11 semiconductors with no atom heavier than tellurium, r²SCAN's split-off energies were typically 5% under the measured ones (in Carrier and Wei, arXiv:cond-mat/0403409), while its gaps are usually too narrow, and its spin splittings have had only one test against measurement (Sakano et al., arXiv:1205.3005)."}, "notes": ["The bands, and so the gap, were made self-consistent with spin–orbit coupling, with no atom moved.", "The crystal has an inversion, which with time reversal keeps every level twofold, so no band's spins are split.", "Coordinates of k are in the reciprocal axes of the conventional cell.", "The remaining notes are on the crystal's structure and ground state.", "In a crystal of molecules, the gap in r²SCAN+rVV10 was typically 35 to 45% narrower than by G₀W₀ in our tests."], "structure": {"cell": {"a": 8.843, "b": 9.154, "c": 9.422, "alpha": 63.1, "beta": 66.73, "gamma": 70.46}, "sites": [["N", "2i", 0.147, 0.4473, 0.027], ["N", "2i", 0.3184, 0.417, 0.2151], ["H", "2i", 0.0119, 0.7893, 0.5286], ["H", "2i", 0.0529, 0.1977, 0.6954], ["H", "2i", 0.1597, 1.02, 0.3277], ["H", "2i", 0.1588, 0.9009, 0.7354], ["H", "2i", 0.2844, 0.1333, 0.05], ["H", "2i", 0.3237, 0.7198, 0.9336], ["H", "2i", 0.3796, 0.8371, 0.0965], ["H", "2i", 0.4073, 0.2473, 0.4976], ["H", "2i", 0.4468, 0.5224, 0.7037], ["H", "2i", 0.4521, 1.0036, 0.3143], ["Sn", "2i", 0.0757, 0.4513, 0.8179], ["C", "2i", 0.1276, 0.1205, 0.7809], ["C", "2i", 0.1392, 0.7805, 0.5238], ["C", "2i", 0.1633, 0.1888, 0.8673], ["C", "2i", 0.1858, 0.9525, 0.8043], ["C", "2i", 0.2173, 0.6398, 0.6318], ["C", "2i", 0.2231, 0.9111, 0.4096], ["C", "2i", 0.2556, 0.0852, 0.9797], ["C", "2i", 0.2777, 0.8505, 0.9167], ["C", "2i", 0.3112, 0.9163, 1.0058], ["C", "2i", 0.3816, 0.6303, 0.6222], ["C", "2i", 0.3864, 0.9017, 0.4018], ["C", "2i", 0.4658, 0.7606, 0.5076], ["S", "2i", 0.1434, 0.4957, 0.3321], ["S", "2i", 0.3201, 0.3933, 0.0599]], "relaxed_in": "r²SCAN+rVV10", "starting_structure": "a measured one from the Crystallography Open Database"}, "values": {"r²SCAN_gap_without_the_coupling_eV": 2.09, "r²SCAN_gap_with_the_coupling_eV": 2.09, "valence_top_at": "zone-boundary point k = (0, 0, 0.5)", "conduction_bottom_at": "zone-boundary point k = (0, 0.5, 0)", "valence_spin_splitting_meV": 0, "valence_spin_splitting_coefficient_α_eV_Å": 0, "conduction_spin_splitting_meV": 0, "conduction_spin_splitting_coefficient_α_eV_Å": 0}, "ground_state": {"method": "r²SCAN+rVV10", "program": "dft", "energy_above_hull_meV_per_atom": 313, "magnetic_order": "none"}, "notes_on_the_results": {"notes": ["Without the coupling, neither edge is a threefold level that lies clear of the other bands, so no split-off energy is given."]}, "run_times": {"this_property": ["r²SCAN single point, 2 runs (54 atoms): 9 s (3×3×3 k-mesh) and 41 s (80 k-points) on 16 vCPUs (Intel Xeon).", "r²SCAN single point with band energies, 2 runs (54 atoms, 3×3×3 k-mesh): 21 s (bands at 30 k-points) and 25 s (bands at 96 k-points) on 16 vCPUs (Intel Xeon).", "r²SCAN+SOC single point with band energies (54 atoms, 3×3×3 k-mesh, with a search for the band edges over many further k-points): 38 s on 16 vCPUs (Intel Xeon).", "Together these used 36 vCPU-minutes."]}}